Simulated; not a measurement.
{"formula": "Y4SeS3", "space_group": "P6_3/mmc", "property": "orbital make-up of the electronic states", "method": {"name": "r²SCAN, with Löwdin's projections of the states", "program": "our DFT code", "known_error": "In our tests on 61 crystals, our DFT code and VASP agreed within 0.05 eV on a centre and 1 point on a share nine times in ten, but another choice of orbitals often changes a share by 10 to 60% of itself, and typically moves a centre by 0.1 eV, or by 0.3 for an early metal's d and 0.7 for a metal's p."}, "notes": ["Our DFT code projects the states on free atoms' orbitals, made orthogonal by Löwdin's method, and our own script averages over energy, so counts and shares are approximate.", "A shell's centre is the mean energy of the middle 80% of its filled states, over all its element's atoms, and its marks are the means around their 10% and 90% points. Its count includes its share of the bonds, so a formally empty shell has one too.", "Energies are from the Fermi level, and states are counted down to −17 eV. A shell may have gaps between its marks, so its centre is a mean and needn't be a level. Weight in a distant band can pull a mark far out, and the centre too.", "Densities of states are of both spins, and are converged to about 5%, except beside narrow peaks and in dips. Those at the Fermi level are averaged over about 0.1 eV, so beside a steep edge they take in its tail.", "The rest of the states lies in shells that aren't named, such as most elements' outer s, or in no orbital, as between the atoms. Most metals' empty p shells aren't projected on, so their neighbours' counts and shares take in part of that weight.", "The d shell of Y is wide enough to take in part of the neighbours' states, so its weight in the filled states and at the Fermi level can be too high.", "These states are calculated without spin–orbit coupling, which would split Se 4p."], "values": {"filled_shells": {"Y 4d": {"electrons_per_atom": 2.2, "centre_eV": null, "lower_mark_eV": null, "upper_mark_eV": -0.4}, "Se 4p": {"electrons_per_atom": 4.7, "centre_eV": -4.71, "lower_mark_eV": -6.0, "upper_mark_eV": -3.7}, "S 3p": {"electrons_per_atom": 4.6, "centre_eV": -5.64, "lower_mark_eV": -6.7, "upper_mark_eV": -4.7}}, "states_at_the_fermi_level_per_eV_per_atom": 0.36, "mean_states_per_eV_per_atom_in_ranges_from_the_fermi_level": {"−1.5 to 0 eV": 0.29, "−0.3 to 0 eV": 0.3, "0 to 0.3 eV": 0.38, "0 to 1.5 eV": 0.57}, "shares_at_the_fermi_level_percent": {"Y 4d": 86, "S 3p": 5, "Se 4p": 2, "the rest": 8}, "states_at_the_fermi_level_per_eV_per_atom_of_its_element": {"Y 4d": 0.62, "Se 4p": 0.049, "S 3p": 0.05}}, "structure": {"cell": {"a": 3.913, "c": 26.396}, "sites": [["Y", "4e", 0, 0, 0.1785], ["Y", "4f", "1/3", "2/3", 0.0637], ["Se", "2c", "1/3", "2/3", 0.25], ["S", "2a", 0, 0, 0], ["S", "4f", "1/3", "2/3", 0.6211]], "relaxed_in": "r²SCAN", "starting_structure": "a calculated one from the Alexandria database"}, "ground_state": {"method": "r²SCAN", "program": "our DFT code", "energy_above_hull_meV_per_atom": 0, "magnetic_order": "none"}, "notes_on_the_results": {"notes": ["Part of Y 4d lies far down, among the s bands, which pull its lower mark down to −11.3 eV, and can pull its centre too, which comes out at −3.96 eV, so neither is given as a value.", "Within 1.5 eV of the Fermi level the density of states, per eV and atom and averaged over about 0.1 eV, is highest (0.85) at the upper end of that range. Within 1.5 eV of the Fermi level it is lowest (0.13) at the lower end of that range."]}, "run_times": {"this_property": ["Our DFT code, r²SCAN single point with density of states (16 atoms, 363 k-points, 1,083-point k-mesh for the density of states): 22 s on 16 vCPUs (AMD EPYC)."]}}